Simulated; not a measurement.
{"material": "amorphous In₄₇Zn₂₇Sn₂₆ oxide", "family": "amorphous oxide semiconductors", "design": {"base": "In", "second": "Sn", "second_percent": 26, "third": "Zn", "third_percent": 27, "fourth": null, "fourth_percent": 0}, "nominal_atomic_percent": {"In": 18.84, "O": 59.92, "Sn": 10.42, "Zn": 10.82}, "method": "One cell of this glass, which learned potentials quenched from the melt and DFT then relaxed. One cell's values scatter about the glass's. Springs kept the hot anions from pairing. So fast a quench leaves more disorder than a real glass has, and the composition may really crystallise or unmix. VASP then calculated the cells in r²SCAN+rVV10 at one k-point, without spin. A cell counts as relaxed if no force is over 0.15 eV/Å. A learned potential proposes how the ions follow a strain or a field, and directions in which it slides are pinned. That can leave one cell's modulus a fifth too high. The moduli are Voigt's averages, an upper bound. Neighbours are counted within 1.32 times the cation's usual distance to its three nearest anions, and their means are over the cations. The mean bond length averages each kind of bond's median. The formation energy is from the elements' crystals and molecules, whose runs had their own cutoff and k-meshes, with no correction. The electrons' responses are plain r²SCAN's. The spectrum is of independent electrons on a finer mesh, with the empty bands raised by HSE06's shift. Tauc's line is fitted where α is 30,000 to 200,000 per cm, and no gap is given where it ends well below the cells' lowest transitions. The index is at 633 nm, from ε∞ in a finite field, with that spectrum's dispersion.", "check_against_measurements": {"summary": "Against measurements on dense films and bulk glasses of oxides and oxynitrides, this method's mean error, and its root-mean-square error in a change, were: density 1% low and 5% (45 cases); Young's modulus 18% low and 21% (29 cases); index 1% high and 3% (34 cases); dielectric constant κ 3% low and 37% (76 cases); Tauc gap 13% low and 23% (31 cases, and 1 with no value). Over amorphous materials of all sorts, they were 1% high and 2% for 50 bond lengths, and 1% high and 13% for 53 coordination numbers. No formation energy or thermal conductivity was compared.", "properties": {"density": {"bar": "met", "least_change_taken_as_resolved": "12%"}, "Young's modulus": {"bar": "missed, with an error in a change of 21% (23% among films), against a bar of 11% and 64% for predicting no change", "least_change_taken_as_resolved": "26%"}, "refractive index": {"bar": "missed, with an error in a change of 4.1% among films, against a bar of 3.5% and 19% for predicting no change", "least_change_taken_as_resolved": "7%"}, "dielectric constant κ": {"bar": "missed, with an error in a change of 37% (45% among films), against a bar of 15% and 90% for predicting no change", "least_change_taken_as_resolved": "57%"}, "mean bond length": {"bar": "missed, with an error in a change of 2.7% among films, against a bar of 2% and 22% for predicting no change", "least_change_taken_as_resolved": "4%"}, "mean coordination number": {"bar": "missed, with an error in a change of 13% (15% among films), against a bar of 10% and 69% for predicting no change", "least_change_taken_as_resolved": "17%"}}}, "atoms_in_the_cell": {"In": 18, "O": 57, "Sn": 10, "Zn": 10}, "density_g_per_cm3": 6.505, "youngs_modulus_gpa": 107.308, "mean_coordination": 5.421, "mean_bond_length_angstrom": 2.102, "formation_energy_ev_per_atom": -1.727, "bulk_modulus_gpa": 100.001, "shear_modulus_gpa": 40.611, "failures": [], "structure_from_the_learned_potential": {"cubic_cell_side_angstrom": 10.739, "positions_angstrom": {"In": [[8.99, 5.517, 6.624], [3.963, 4.906, 7.285], [3.026, 1.96, 4.912], [6.899, 6.539, 9.603], [1.844, 6.767, 8.814], [6.931, 4.002, 1.446], [6.112, 3.725, 5.089], [8.897, 1.158, 10.026], [3.798, 1.327, 8.253], [9.909, 9.898, 2.111], [3.999, 7.503, 1.318], [6.564, 7.435, 6.69], [0.783, 2.424, 7.588], [1.882, 9.537, 7.096], [9.539, 10.198, 5.486], [9.586, 4.448, 10.008], [6.805, 7.853, 3.608], [2.363, 9.939, 3.645]], "O": [[4.809, 7.282, 3.152], [2.271, 2.432, 9.089], [5.707, 4.642, 10.433], [8.446, 8.1, 2.214], [5.917, 2.03, 1.929], [10.568, 5.186, 1.206], [6.046, 10.439, 10.108], [2.194, 6.183, 6.759], [0.939, 8.917, 9.002], [3.707, 5.396, 1.467], [1.629, 1.13, 3.654], [2.952, 7.843, 10.312], [6.251, 4.913, 3.201], [7.628, 10.005, 6.188], [3.26, 10.453, 9.713], [10.131, 1.438, 6.147], [3.455, 8.289, 7.75], [10.412, 2.561, 9.579], [2.179, 0.809, 6.839], [0.317, 3.679, 3.964], [8.093, 5.625, 0.444], [2.253, 8.547, 5.194], [0.282, 8.37, 1.106], [10.366, 6.077, 5.01], [10.6, 8.821, 6.686], [7.597, 1.75, 8.161], [9.034, 10.298, 8.727], [8.377, 3.018, 2.652], [4.685, 5.714, 5.456], [0.524, 0.279, 0.589], [6.39, 8.581, 8.411], [6.64, 10.065, 3.426], [8.144, 3.899, 5.572], [5.178, 0.123, 7.305], [2.422, 3.439, 6.28], [5.665, 7.91, 0.116], [4.299, 3.35, 4.097], [5.331, 3.278, 7.221], [5.66, 6.038, 7.986], [3.038, 5.103, 9.172], [6.784, 1.637, 4.911], [0.115, 9.354, 3.912], [8.474, 7.183, 7.715], [10.565, 6.469, 9.457], [8.053, 4.697, 8.51], [4.037, 0.207, 4.549], [7.803, 2.892, 10.547], [8.279, 0.154, 1.119], [5.407, 8.536, 5.372], [9.257, 0.594, 3.638], [7.677, 6.734, 5.111], [2.248, 3.221, 1.06], [2.925, 9.336, 1.766], [8.546, 8.069, 10.282], [10.698, 4.291, 7.037], [2.225, 5.501, 3.774], [4.83, 2.388, 9.833]], "Sn": [[4.241, 5.301, 3.475], [7.452, 1.178, 2.913], [6.564, 3.347, 8.913], [1.75, 9.486, 0.093], [9.604, 6.945, 0.926], [9.719, 8.422, 8.624], [1.203, 4.884, 5.477], [4.656, 9.011, 9.275], [3.703, 4.014, 10.667], [5.815, 10.522, 5.335]], "Zn": [[5.478, 1.091, 0.42], [1.307, 4.479, 2.284], [10.688, 1.813, 4.175], [3.755, 7.503, 5.798], [7.073, 10.483, 8.114], [8.286, 2.077, 6.384], [7.238, 9.251, 0.453], [9.184, 4.191, 3.907], [1.277, 1.969, 10.726], [0.437, 7.756, 4.921]]}}, "structure_relaxed_by_dft": {"cubic_cell_side_angstrom": 10.715, "positions_angstrom": {"In": [[8.966, 5.496, 6.615], [3.951, 4.886, 7.268], [3.009, 1.962, 4.88], [6.884, 6.524, 9.582], [1.839, 6.751, 8.789], [6.928, 4.0, 1.442], [6.102, 3.72, 5.079], [8.885, 1.146, 10.011], [3.796, 1.337, 8.223], [9.88, 9.877, 2.113], [3.982, 7.483, 1.309], [6.546, 7.416, 6.671], [0.779, 2.417, 7.572], [1.871, 9.518, 7.076], [9.519, 10.174, 5.482], [9.568, 4.436, 9.982], [6.783, 7.832, 3.6], [2.353, 9.908, 3.631]], "O": [[4.79, 7.271, 3.141], [2.272, 2.441, 9.071], [5.699, 4.637, 10.407], [8.439, 8.08, 2.225], [5.9, 2.044, 1.931], [10.548, 5.17, 1.217], [6.017, 10.413, 10.088], [2.18, 6.176, 6.738], [0.927, 8.911, 8.984], [3.701, 5.376, 1.46], [1.611, 1.121, 3.633], [2.94, 7.822, 10.283], [6.249, 4.911, 3.191], [7.606, 9.95, 6.165], [3.244, 10.438, 9.681], [10.116, 1.426, 6.146], [3.449, 8.269, 7.727], [10.394, 2.551, 9.547], [2.17, 0.814, 6.821], [0.331, 3.671, 3.955], [8.077, 5.62, 0.448], [2.246, 8.527, 5.182], [0.299, 8.348, 1.109], [10.322, 6.044, 4.973], [10.569, 8.778, 6.666], [7.582, 1.742, 8.147], [9.029, 10.282, 8.691], [8.372, 3.022, 2.658], [4.696, 5.693, 5.447], [0.492, 0.279, 0.575], [6.384, 8.553, 8.399], [6.624, 10.044, 3.409], [8.13, 3.889, 5.558], [5.165, 0.11, 7.287], [2.424, 3.434, 6.266], [5.653, 7.883, 0.121], [4.291, 3.343, 4.074], [5.31, 3.248, 7.215], [5.634, 6.021, 7.971], [3.031, 5.092, 9.157], [6.764, 1.634, 4.907], [0.117, 9.329, 3.902], [8.447, 7.159, 7.705], [10.541, 6.451, 9.434], [8.033, 4.68, 8.488], [4.025, 0.213, 4.525], [7.806, 2.887, 10.529], [8.251, 0.157, 1.121], [5.388, 8.512, 5.353], [9.226, 0.592, 3.642], [7.663, 6.706, 5.092], [2.253, 3.197, 1.07], [2.931, 9.333, 1.749], [8.541, 8.069, 10.273], [10.678, 4.286, 7.029], [2.226, 5.511, 3.77], [4.823, 2.375, 9.82]], "Sn": [[4.237, 5.295, 3.464], [7.432, 1.186, 2.912], [6.552, 3.333, 8.901], [1.744, 9.472, 0.089], [9.591, 6.931, 0.929], [9.692, 8.401, 8.601], [1.201, 4.871, 5.46], [4.644, 8.993, 9.246], [3.698, 3.994, 10.643], [5.797, 10.495, 5.315]], "Zn": [[5.44, 1.071, 0.446], [1.315, 4.459, 2.284], [10.647, 1.817, 4.156], [3.742, 7.479, 5.783], [7.064, 10.458, 8.089], [8.276, 2.08, 6.372], [7.208, 9.227, 0.464], [9.174, 4.249, 3.885], [1.268, 1.965, 10.702], [0.431, 7.726, 4.91]]}}, "run_times": ["melt and quench on the learned potential PET-MAD-S 1.6 (with VASP's single points, to correct its pressure), 6 runs (95 to 97 atoms): 2,694 to 4,881 s each on 16 vCPUs (AMD EPYC).", "r²SCAN+rVV10 relaxation in VASP, 6 runs (95 to 97 atoms): 707 to 3,230 s each on 16 vCPUs (AMD EPYC, Intel Xeon).", "r²SCAN response to a field in VASP, 4 runs (95 to 97 atoms): 2,243 to 3,729 s each on 16 vCPUs (AMD EPYC, Intel Xeon).", "r²SCAN+rVV10 force constants in VASP, 4 runs (95 to 97 atoms): 1,791 to 2,723 s each on 16 vCPUs (AMD EPYC, Intel Xeon).", "r²SCAN+rVV10 elastic constants in VASP, 6 runs (95 to 97 atoms): 3,283 to 4,582 s each on 16 vCPUs (AMD EPYC, Intel Xeon).", "HSE06 levels in VASP, 4 runs (95 to 97 atoms): 188 to 352 s each on 16 vCPUs (AMD EPYC, Intel Xeon).", "r²SCAN optical spectrum in VASP, 4 runs (95 to 97 atoms): 1,719 to 2,540 s each on 16 vCPUs (AMD EPYC, Intel Xeon)."]}